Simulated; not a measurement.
{"formula": "CsSc(SeO3)2", "space_group": "Pnma", "property": "relaxed structure and ground state", "method": {"name": "rVV10", "program": "VASP 6.6.1", "in_general": "The crystal is relaxed with density functional theory in VASP, a plane-wave PAW code, using rVV10, a nonlocal van der Waals functional, with spin. DFT starts from a learned potential's guess (PET-MAD or PET-OMat) where that lies near the starting structure, and from the starting structure too where the guess goes far. A few collinear magnetic orders are tried wherever a moment survives, and the relaxation keeps the starting symmetry unless such an order lowers it. All this is at 0 K, for perfectly ordered crystals, without zero-point energy, spin–orbit coupling or a Hubbard U. VASP gives the energies, forces and stresses, and our own optimiser moves the atoms and the cell, with the stress corrected for the finite cutoff."}, "structure": {"cell": {"a": 17.589, "b": 5.701, "c": 6.883}, "sites": [["Cs", "4c", 0.1089, 0.25, 0.1364], ["Sc", "4c", 0.3714, 0.25, 0.1653], ["Se", "4c", 0.0295, 0.25, 0.6151], ["Se", "4c", 0.2524, 0.25, 0.6176], ["O", "4c", 0.3225, 0.25, 0.4398], ["O", "4c", 0.4303, 0.25, 0.8876], ["O", "8d", 0.0488, 0.0107, 0.7656], ["O", "8d", 0.1974, 0.0134, 0.5417]], "relaxed_in": "rVV10", "starting_structure": "a measured one from the Crystallography Open Database", "before_relaxation": {"space_group": "Pnma", "cell": {"a": 17.48, "b": 5.604, "c": 6.992}, "sites": [["Cs", "4c", 0.1062, 0.25, 0.1306], ["Sc", "4c", 0.3698, 0.25, 0.1471], ["Se", "4c", 0.0311, 0.25, 0.6101], ["Se", "4c", 0.2518, 0.25, 0.5848], ["O", "4c", 0.3151, 0.25, 0.407], ["O", "4c", 0.4344, 0.25, 0.8851], ["O", "8d", 0.0524, 0.0128, 0.7529], ["O", "8d", 0.1965, 0.0184, 0.5241]]}}, "values": {"volume_Å3_per_atom": 17.26, "density_g_per_cm3": 4.16, "formation_energy_eV_per_atom": -1.866, "band_gap_eV": 4.06, "least_direct_gap_eV": 4.06, "magnetic_order": "none"}, "measured": ["Measured at 298 K: a = 17.480 Å, b = 5.604 Å and c = 6.992 Å (Song and Ok, Inorganic Chemistry, 2015; COD 4342921). The relaxed volume is 0.8% larger. In the measured cell, the relaxed fractional coordinates put every atom within 0.27 Å of its measured place. One Se atom's 3 nearest O in the measured crystal lie at a mean of 1.67 Å, and in the relaxed one the same atoms lie at a mean of 1.74 Å. Either the calculation or the measurement may be at fault, since published coordinates are often much less sure than the cell."], "notes_on_the_results": {"notes": ["Relaxed CsSc(SeO₃)₂: space group Pnma, 40 atoms in the primitive cell, 17.26 Å³ per atom, 4.16 g/cm³", "Neighbours: Cs has 12 O at 3.08 to 3.78 Å and 4 Se (1 at 3.58, 2 at 3.75 and 1 at 3.85 Å) [3 more Se at 4.12 to 4.16 Å]. Sc has 6 O at 2.08 to 2.17 Å [ScO₆ octahedron, angles 85 to 97°]. Se1 has 3 O (1 at 1.74 and 2 at 1.75 Å) and 1 Cs at 3.58 Å. Se2 has 3 O at 1.74 Å and 2 Cs at 3.75 Å. O1, O2 and O3 have 1 Se at 1.74 to 1.75 Å, 1 Sc at 2.08 to 2.17 Å (Se–O–Sc 118 to 159°) and 2 Cs at 3.08 to 3.40 Å. O4 has 1 Se at 1.74 Å, 1 Sc at 2.11 Å (Se–O–Sc 139°) and 2 Cs at 3.47 and 3.78 Å.", "Formation energy: −1.866 eV per atom, from bcc Cs (space group Im-3m), hcp Sc (space group P6_3/mmc), trigonal Se (space group P3_121) and O₂ molecules.", "Magnetism: no moments survive from a start with parallel spins.", "Band gap (rVV10): 4.06 eV, direct, at Γ."]}, "run_times": {"this_calculation": ["The learned potential PET-MAD, first guess at the structure, which DFT may not use (40 atoms): 14 s on 4 vCPUs (AMD EPYC).", "VASP, rVV10 single point, 2 runs (40 atoms): 3.6 min (8 k-points, spin-polarised, light settings) and 6.6 min (32 k-points) on 32 vCPUs (AMD EPYC).", "The learned potential PET-OMat, finite-difference Hessian to precondition DFT's relaxation (40 atoms): 13 s on 4 vCPUs (AMD EPYC).", "VASP, rVV10 relaxation (40 atoms, 8 k-points, 5 steps): 12 min on 32 vCPUs (AMD EPYC).", "VASP, rVV10 single point with band energies (40 atoms, 16 k-points, bands at 61 k-points): 18 min on 32 vCPUs (AMD EPYC).", "Together these used 22 vCPU-hours."]}}